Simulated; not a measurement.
{"formula": "CsLu7S11", "space_group": "Cmce", "property": "relaxed structure and ground state", "method": {"name": "BEEF-vdW", "program": "VASP 6.6.1", "in_general": "The crystal is relaxed with density functional theory in VASP, a plane-wave PAW code, using BEEF-vdW, a nonlocal van der Waals functional that was trained on molecules, solids and surfaces, with spin. DFT starts from a learned potential's guess (PET-MAD or PET-OMat) where that lies near the starting structure, and from the starting structure too where the guess goes far. A few collinear magnetic orders are tried wherever a moment survives, and the relaxation keeps the starting symmetry unless such an order lowers it. All this is at 0 K, for perfectly ordered crystals, without zero-point energy, spin–orbit coupling or a Hubbard U. VASP gives the energies, forces and stresses, and our own optimiser moves the atoms and the cell, with the stress corrected for the finite cutoff."}, "structure": {"cell": {"a": 15.451, "b": 13.492, "c": 18.968}, "sites": [["Cs", "8f", 0, 0.088, 0.0931], ["Lu", "8c", 0.25, 0.25, 0], ["Lu", "8d", 0.3771, 0, 0], ["Lu", "8f", 0, 0.0962, 0.6761], ["Lu", "16g", 0.1275, 0.1749, 0.3262], ["Lu", "16g", 0.2443, 0.0794, 0.8411], ["S", "8e", 0.25, 0.2634, 0.25], ["S", "8f", 0, 0.0728, 0.409], ["S", "8f", 0, 0.2383, 0.2475], ["S", "16g", 0.1269, 0.1599, 0.5825], ["S", "16g", 0.1301, 0.1733, 0.9158], ["S", "16g", 0.1299, 0.0025, 0.7447], ["S", "16g", 0.2425, 0.0861, 0.4176]], "relaxed_in": "BEEF-vdW", "starting_structure": "a measured one from the Crystallography Open Database", "before_relaxation": {"space_group": "Cmce", "cell": {"a": 15.228, "b": 13.357, "c": 18.777}, "sites": [["Cs", "8f", 0, 0.0896, 0.0911], ["Lu", "8c", 0.25, 0.25, 0], ["Lu", "8d", 0.3768, 0, 0], ["Lu", "8f", 0, 0.0969, 0.6758], ["Lu", "16g", 0.1271, 0.1743, 0.3265], ["Lu", "16g", 0.2432, 0.0795, 0.8411], ["S", "8e", 0.25, 0.2638, 0.25], ["S", "8f", 0, 0.0742, 0.4089], ["S", "8f", 0, 0.2363, 0.246], ["S", "16g", 0.1264, 0.1603, 0.5821], ["S", "16g", 0.1277, 0.1727, 0.9165], ["S", "16g", 0.1295, 0.0023, 0.7449], ["S", "16g", 0.2438, 0.0862, 0.4177]]}}, "values": {"volume_Å3_per_atom": 26.01, "density_g_per_cm3": 5.75, "formation_energy_eV_per_atom": -2.05, "band_gap_eV": 2.17, "least_direct_gap_eV": 2.23, "magnetic_order": "none"}, "measured": ["Measured at an unlisted temperature: a = 15.228 Å, b = 13.357 Å and c = 18.777 Å (Lin et al., Inorganic Chemistry, 2012; COD 4328906). The relaxed volume is 3.5% larger. In the measured cell, the relaxed fractional coordinates put every atom within 0.05 Å of its measured place."], "notes_on_the_results": {"notes": ["Relaxed CsLu₇S₁₁: space group Cmce, 76 atoms in the primitive cell, 26.01 Å³ per atom, 5.75 g/cm³", "Neighbours: Cs has 11 S at 3.56 to 4.08 Å. Lu1, Lu2, Lu4 and Lu5 have 6 S at 2.59 to 2.87 Å [LuS₆ octahedron, angles 82 to 99°]. Lu3 has 6 S at 2.61 to 2.79 Å [LuS₆ octahedron, angles 83 to 99°]. S1 has 4 Lu (2 at 2.66 and 2 at 2.74 Å). S2 has 5 Lu (2 at 2.75, 1 at 2.79 and 2 at 2.87 Å). S3 has 3 Lu (1 at 2.61 and 2 at 2.62 Å) and 1 Cs at 3.56 Å. S4 and S6 have 4 Lu at 2.67 to 2.78 Å and 1 Cs at 3.87 to 3.93 Å. S5 has 3 Lu (1 at 2.59 and 2 at 2.66 Å) and 2 Cs at 4.06 and 4.08 Å. S7 has 4 Lu at 2.67 to 2.76 Å and 1 Cs at 3.98 Å. The shortest Lu–Lu distance is 3.46 Å.", "Formation energy: −2.050 eV per atom, from bcc Cs (space group Im-3m), hcp Lu (space group P6_3/mmc) and orthorhombic S₈ (space group Fddd).", "Magnetism: no moments survive from a start with parallel spins.", "Band gap (BEEF-vdW): 2.17 eV, indirect, from Γ to the zone-boundary point k = (1, 0, 0). The least direct gap is 2.23 eV, at the zone-boundary point k = (1, 0, 0). Here k is in the reciprocal axes of the conventional cell."]}, "run_times": {"this_calculation": ["The learned potential PET-MAD, first guess at the structure, which DFT may not use (76 atoms): 10 s on 4 vCPUs (Intel Xeon).", "VASP, BEEF-vdW single point, 2 runs (76 atoms): 39 min (4 k-points, spin-polarised, light settings) and 55 min (16 k-points) on 32 vCPUs (Intel Xeon).", "The learned potential PET-OMat, finite-difference Hessian to precondition DFT's relaxation (76 atoms): 16 s on 4 vCPUs (Intel Xeon).", "VASP, BEEF-vdW relaxation (76 atoms, 4 k-points, 4 steps): 1.8 h on 32 vCPUs (AMD EPYC).", "VASP, BEEF-vdW single point with band energies (76 atoms, 8 k-points, bands at 20 k-points): 85 min on 32 vCPUs (AMD EPYC).", "Together these used 155 vCPU-hours."]}}